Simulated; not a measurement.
{"formula": "VWSe2S2", "space_group": "P-6m2", "property": "effective masses", "method": {"name": "r²SCAN+rVV10 without spin–orbit coupling or phonons, as the bare bands' conductivity masses, averaged over each edge's carriers at 300 K", "program": "The DFT code and BoltzTraP2 26.3.1", "known_error": "Our tests don't cover masses that fail their checks, or that are from a gap under 0.1 eV."}, "notes": ["Values are capped at 50 mₑ. A heavier mass is only rough, and the interpolation's noise can make it far too light.", "The remaining notes are on the crystal's structure and ground state.", "r²SCAN+rVV10 can choose the wrong magnetic order, or give one to a crystal that really has none."], "caution": "Some of these results are doubtful; see the notes after them.", "values": {"electron_mass_mₑ": null, "hole_mass_mₑ": null}, "structure": {"cell": {"a": 3.238, "c": 12.707}, "sites": [["V", "1a", 0, 0, 0], ["W", "1d", "1/3", "2/3", 0.5], ["Se", "2h", "1/3", "2/3", 0.1265], ["S", "2g", 0, 0, 0.3788]], "relaxed_in": "r²SCAN+rVV10", "starting_structure": "a calculated one, made by putting other elements into a structure from the Materials Project or the Crystallography Open Database and relaxing it with the learned potential PET-OMat"}, "ground_state": {"method": "r²SCAN+rVV10", "program": "dft", "energy_above_hull_meV_per_atom": 21, "magnetic_order": "ferromagnetic", "kind_of_order_is_decided_in_this_method": false}, "notes_on_the_results": {"notes": ["Carrier masses, by BoltzTraP2 on the DFT code's bands in r²SCAN+rVV10 without spin–orbit coupling, whose gap is 0.10 eV. They are averaged over the carriers in all of a band edge's valleys at 300 K, with one relaxation time. Below, k is in the reciprocal axes of the conventional cell. The figures in these notes are only a guide, and aren't given as values.", "Electrons, whose edge lies at a point near k = (0.43, 0, 0): 0.56 mₑ in the ab plane and 170 along c, with a harmonic mean of 0.83. Their density-of-states mass, that of one band with both spins which would hold as many carriers as all their valleys do, is 4.02 mₑ. At the edge's own wavevector, the next band of its spin lies 1.93 eV higher. Among the states within 0.1 eV of the edge, that vertical distance falls to about 1.67 eV. The other spin's edge lies about 0.38 eV higher.", "Holes, whose edge lies at Γ: 0.82 mₑ in the ab plane and 4.05 along c, with a harmonic mean of 1.11. Their density-of-states mass, that of one band with both spins which would hold as many carriers as all their valleys do, is 0.98 mₑ. At the edge's own wavevector, the next band of its spin lies 0.89 eV lower. Among the states within 0.1 eV of the edge, that vertical distance falls to about 0.29 eV. The other spin's edge lies about 0.04 eV lower.", "With a gap under 0.1 eV the masses are unsure, since a slight error in the levels could close it, or change a light mass greatly.", "The remaining notes are on the crystal's structure and ground state.", "The magnetic order is undecided, since the lowest states are too close to rank with confidence.", "The V ions lie on a symmetry axis and, by a rough count from the net moment, may have their d level partly filled, and no run started from a Jahn–Teller distortion that alternates from ion to ion. So r²SCAN+rVV10 could have missed a gap that needs such a distortion, or an order of the orbitals or charges.", "Calculated moments can open a gap as narrow as this crystal's in one that is really a metal, as r²SCAN's do in TaSe₂, though a real gap may also be wider."]}, "run_times": {"this_property": ["r²SCAN+rVV10 single point with band energies, 5 runs (6 atoms, 900 k-points, spin-polarised): from 15 s (bands at 63 k-points) to 25 s (bands at 178 k-points) on 16 vCPUs, summing to 97 s.", "r²SCAN+rVV10 single point with band energies (6 atoms, 900 k-points, bands at 1 k-point, spin-polarised): 26 s on 4 vCPUs (AMD EPYC).", "BoltzTraP2, band interpolation and Boltzmann transport (6 atoms, 5 bands, 321 irreducible k-points): 8 s on 4 vCPUs (Intel Xeon).", "Together these used 28 vCPU-minutes."]}}